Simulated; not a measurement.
{"formula": "AgAuCl4", "space_group": "C2/c", "property": "doping limits", "method": {"name": "r²SCAN+rVV10 supercells of the charged native defects, at one k-point, corrected for their size, and set against HSE06's band edges", "program": "VASP 6.6.1, with our DFT code for the band edges and the permittivity, and pydefect 0.10.1 for the correction", "known_error": "Where two crystals' limits differed by 0.75 eV or more, the one with the lower value had reached the higher measured carrier density in 26 of 26 p-type pairs, mostly against three oxides, and 36 of 47 n-type ones, and in wide gaps the limits can be too hopeful by 0.7 eV or more."}, "notes": ["The limits are from vacancies of Ag, Au and Cl; the vacancy of a whole AuCl₄ ion; interstitial Ag, Au and Cl; the antisites Cl on Ag, Cl on Au, Ag on Cl, Au on Cl, Au on Ag and Ag on Au. Net charges are in brackets, with any spin. With its electrons paired, each is taken at its usual charges, or, if it has none, at growing charges of both signs, up to one that is too great for it, and beyond 4 only as far as its ions' full charges lead. Unpaired electrons are tried where one of those states has a level for them. A listed state needn't be the defect's stable one anywhere in the gap, and at a high charge may include carriers that the host traps beside it. No molecular ion was calculated as an interstitial. The supercell has 60 atoms, and its images lie 11.8 Å apart. There, at one mean-value k-point, away from Γ, VASP relaxed 90 defect structures with PBEsol, and then, with r²SCAN+rVV10, each defect's best at each charge that it held. A relaxation stops, often at its first step in the second functional, once it is predicted to gain under 4 meV more in the first or 8 meV in the second, and that gain is counted. One that runs out of steps may have up to 50 meV left. The size correction (after Kumagai and Oba) uses a static permittivity of 5.8 to 8.4 by axis.", "A limit is the Fermi level at which the first of these native defects costs nothing, and says nothing of whether a dopant dissolves or is shallow. The growth may be as rich in Cl as the element is at 0 K, and isn't limited by the hot gas.", "The remaining notes are on the crystal's structure and ground state.", "r²SCAN+rVV10 puts Cu's and Ag's filled d levels too high, so such a compound's gap is typically 1 to 2 eV too narrow, and can close."], "structure": {"cell": {"a": 12.405, "b": 4.024, "c": 13.041, "beta": 117.84}, "sites": [["Ag", "4e", 0, 0.4836, 0.25], ["Au", "4a", 0, 0, 0], ["Cl", "8f", 0.1206, 0.016, 0.4087], ["Cl", "8f", 0.1404, 0.3197, 0.6502]], "relaxed_in": "r²SCAN+rVV10", "starting_structure": "a measured one from the Crystallography Open Database"}, "values": {"host_band_gap_eV": 1.77, "p_type_limit_above_valence_band_eV": -0.33, "n_type_limit_below_conduction_band_eV": 0.1, "growth_for_these_limits": "the best for each doping"}, "ground_state": {"method": "r²SCAN+rVV10", "program": "our DFT code", "energy_above_hull_meV_per_atom": 0, "magnetic_order": "none"}, "notes_on_the_results": {"notes": ["Aligned by the mean electrostatic potential, HSE06's valence-band top lies 0.74 eV below r²SCAN+rVV10's, and its conduction-band bottom 0.36 eV above r²SCAN+rVV10's, whose gap is 0.67 eV with the supercell's settings. These values leave out spin–orbit coupling, which widens the ground state's gap by 0.03 eV. The chemical potentials are bounded by the crystal's competing phases, calculated in our DFT code with r²SCAN+rVV10 at 0 K. Any lower form of its own formula is ignored.", "p-type limit: −0.33 eV, counted from the valence-band top into the gap, and so inside the band. Only with the Fermi level there would interstitial Cl (+) and interstitial Ag (+) cost nothing. This is in the growth that favours p-type doping most, with chemical potentials, counted from the elements at 0 K, of −1.50 eV for Ag, −1.43 eV for Au and −0.13 eV for Cl, in equilibrium with solid AuCl₃ from the Materials Project.", "In that growth, with the Fermi level at the valence-band top, the formation energies, in the order in which the donors would pin it, are 0.33 eV for interstitial Cl (+), 0.33 eV for interstitial Ag (+), 0.68 eV for Au on Ag (+, spin 1/2), 2.17 eV for Au on Ag (2+), 1.31 eV for the Cl vacancy (+), 1.49 eV for interstitial Au (+), 3.22 eV for Ag on Cl (2+), 1.68 eV for the AuCl₄ vacancy (+), 3.64 eV for Au on Cl (2+), 2.25 eV for Au on Cl (+, spin 1/2) and 2.55 eV for Ag on Cl (+, spin 1/2). Where a defect costs more at a greater charge, by these energies it never takes that charge with the Fermi level in the gap. Interstitial Cl (+) has 2 Cl at 2.28 Å.", "n-type limit: 0.10 eV, counted from the conduction-band bottom into the gap. With the Fermi level there, the Ag vacancy (−) costs nothing. By HSE06's edges that is too near the edge to tell whether n-type doping is hindered. This is in the growth that favours n-type doping most, with chemical potentials, counted from the elements at 0 K, of −0.65 eV for Ag, 0.00 eV for Au and −0.70 eV for Cl, in equilibrium with elemental Au and solid AgCl from the Materials Project.", "In that growth, with the Fermi level at the conduction-band bottom, the formation energies, in the order in which the acceptors would pin it, are −0.10 eV for the Ag vacancy (−), 0.36 eV for Ag on Au (−, spin 1/2), 0.80 eV for Ag on Au (2−), 0.73 eV for the Cl vacancy (−), 0.86 eV for Au on Cl (−, spin 1/2), 1.96 eV for Cl on Ag (2−), 1.96 eV for the Au vacancy (2−, spin 1/2), 1.98 eV for Au on Cl (2−), 3.08 eV for the Au vacancy (3−), 2.27 eV for Ag on Cl (2−), 2.63 eV for Cl on Au (2−), 1.57 eV for Cl on Ag (−, spin 1/2), 1.58 eV for Ag on Cl (−, spin 1/2) and 2.59 eV for Cl on Au (−, spin 1/2). Where a defect costs more at a greater charge, by these energies it never takes that charge with the Fermi level in the gap. For interstitial Cl (−) there is only a rough estimate from PBEsol, by which it would pin the Fermi level later. Around the Ag vacancy (−), its 6 nearest Cl (at first 2.68 to 2.87 Å away) move about 0.05 Å outwards.", "Interstitial Au (3+), interstitial Au (2+), Cl on Ag (2+), Cl on Ag (+), Cl on Au (2+), Cl on Au (+), Ag on Cl (4+), Ag on Cl (3+), Au on Cl (4+) and Au on Cl (3+) are left out, since each doesn't hold that charge here, and takes electrons from the valence band or from distant atoms. Cl on Ag (4−), Cl on Ag (3−), Cl on Au (4−), Cl on Au (3−), Ag on Cl (4−), Ag on Cl (3−), Au on Cl (4−) and Au on Cl (3−) are left out, since each doesn't hold that charge here, and gives electrons to the conduction band or to distant atoms. Whether a defect holds a charge was tested only in PBEsol or r²SCAN, so a state that is left out might be held with the Fermi level between r²SCAN's band edge and HSE06's. Both limits lie beyond r²SCAN's own band edges, so such a state could pin the Fermi level sooner. A hole or an electron in a wide orbital that is made of a band's own states is taken to move with that band's edge from r²SCAN to HSE06. The formation energies above include that change, which is 1.47 eV for Ag on Cl (2+), 0.74 eV for Ag on Cl (+, spin 1/2), 1.47 eV for Au on Cl (2+), 1.47 eV for Au on Ag (2+), 0.73 eV for the Au vacancy (3−), 0.73 eV for Ag on Cl (2−), 0.36 eV for Ag on Cl (−, spin 1/2) and 0.73 eV for Au on Cl (2−)."]}, "run_times": {"this_property": ["Our DFT code, r²SCAN single point, 2 runs (12 atoms): 18 s (36 k-points) and 40 s (162 k-points) on 4 vCPUs (AMD EPYC).", "Our DFT code, r²SCAN single point with band energies (12 atoms, 108 k-points, bands at 146 k-points): 13 s on 16 vCPUs (AMD EPYC).", "Our DFT code, r²SCAN single point with band energies (12 atoms, 108 k-points, bands at 5 k-points): 27 s on 4 vCPUs (AMD EPYC).", "Our DFT code, HSE06 single point with band energies (12 atoms, 64 k-points, bands at 1 k-point): 3.6 min on 16 vCPUs (Intel Xeon).", "Our DFT code, r²SCAN single point with band energies (12 atoms, 100 k-points, bands at 4 k-points): 12 s on 4 vCPUs (Intel Xeon).", "Our DFT code, r²SCAN DFPT Γ-point phonons, permittivity and Born charges with their ground state (12 atoms, 162 k-points, further k-points of its own for the field's response): 90 s on 16 vCPUs (Intel Xeon).", "pydefect, finite-size charge corrections, 115 runs: 2 to 3 s each on 4 vCPUs, summing to 5.0 min.", "Its runs, timed or not, include those on the perfect crystal, and any on an element, but not those behind its hull of competing phases."]}}